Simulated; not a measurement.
{"formula": "NiCu", "space_group": "R-3m", "property": "electric field gradients and quadrupole couplings", "method": {"name": "r²SCAN", "program": "our DFT code", "known_error": "In our tests on 74 crystals, none a known magnet or with a U, 83 quadrupole couplings lay typically 10% from the measured ones, but small ones can be far off, and in four salts with nearly degenerate d orbitals Fe's Mössbauer splittings were mostly 1.6 to 3 times too large."}, "notes": ["The gradients are for atoms at rest. Vzz is the tensor's principal value of largest size. A coupling is the size of eQVzz/h, for the isotope's tabulated quadrupole moment Q (Stone, IAEA, INDC(NDS)-0833, 2021).", "The gradient at Ni is less sure than the known error says. In our repeats of gradients over 0.3 × 10²¹ V/m² that passed our other checks, our DFT code's and VASP's sizes differed by over a quarter at 17 of 48 sites of Ni and 12 of 44 of Ir, against 4% of all others.", "The gradients are those of the magnetic state, whose order, uneven filling of the orbitals or slight distortion can give a site a gradient or an asymmetry that the structure's symmetry forbids. Where it makes a site's atoms differ, the largest is given. An NQR line leaves out the hyperfine field of that order, which would split it.", "The remaining notes are on the crystal's structure and ground state.", "r²SCAN can give a metal moments that are too large, or that the real one lacks, and can choose the wrong order."], "caution": "Some of these results are doubtful; see the notes after them.", "values": {"sites": {"Ni": {"Vzz_1e21_V_per_m2": -1.73, "asymmetry": 0.0, "isotope": "61Ni", "quadrupole_coupling_size_MHz": 6.77, "highest_NQR_line_MHz": 3.39}, "Cu": {"Vzz_1e21_V_per_m2": -0.18, "asymmetry": 0.0, "Vzz_axis": "along c", "isotope": "63Cu", "quadrupole_coupling_size_MHz": 0.947, "highest_NQR_line_MHz": 0.473}}}, "structure": {"cell": {"a": 2.488, "c": 24.491}, "sites": [["Ni", "6c", 0, 0, 0.1265], ["Cu", "6c", 0, 0, 0.376]], "relaxed_in": "r²SCAN", "starting_structure": "a calculated one from the Alexandria database"}, "ground_state": {"method": "r²SCAN", "program": "our DFT code", "energy_above_hull_meV_per_atom": 30, "magnetic_order": "antiferromagnetic", "kind_of_order_is_decided_in_this_method": false}, "notes_on_the_results": {"notes": ["By Löwdin's projections, Cu's d orbitals hold 9.79 electrons, and dxy + dx²−y² − (dxz + dyz)/2 − dz² is +0.01, with z along the axis of Vzz. These counts move charge from anions to cations, so they compare only between sites with like neighbours, and to about 0.03 electron. A positive imbalance makes Vzz more positive, but uneven p orbitals, which aren't counted, often outweigh it.", "At Ni, a coarser mesh of k-points may change the gradient by up to a quarter, or by 0.04 × 10²¹ V/m² where it is small.", "The remaining notes are on the crystal's structure and ground state.", "The magnetic order is undecided, since the lowest states are too close to rank with confidence."]}, "run_times": {"this_property": ["Our DFT code, r²SCAN single point with electric field gradients, 2 runs (8 atoms, spin-polarised): 47 s (2,700 k-points) and 2.2 min (4,624 k-points) on 16 vCPUs (AMD EPYC).", "Our DFT code, r²SCAN single point (8 atoms, 2,700 k-points, spin-polarised): 51 s on 16 vCPUs (AMD EPYC).", "Together these used 61 vCPU-minutes."]}}